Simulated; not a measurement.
{"formula": "Mg4TiN4", "space_group": "P-1", "property": "point defect", "of": {"defect": "N vacancy", "site": ["N", "2i", 0.3404, 0.3196, 0.5267]}, "method": {"name": "HSE06 supercell at one k-point, with the atoms held where r²SCAN left them after a search in PBEsol, and corrected for its size", "program": "VASP 6.6.1, with our DFT code for the band gap and the permittivities, and pydefect 0.10.1 for the correction", "known_error": "Seven anion vacancies' levels were 0.5 eV from measured ones on average."}, "notes": ["The remaining notes are on the crystal's structure and ground state.", "The gap in r²SCAN is typically 20 to 30% too narrow, by our tests."], "caution": "Some of these results are doubtful; see the notes after them.", "values": {"host_band_gap_eV": 2.78, "stable_charges": [3, 2, 1, 0], "transition_levels": [{"charges": "+3/+2", "above_valence_band_eV": 0.38, "below_conduction_band_eV": 2.4}, {"charges": "+2/+1", "above_valence_band_eV": 1.17, "below_conduction_band_eV": 1.62}, {"charges": "+1/0", "above_valence_band_eV": 2.61, "below_conduction_band_eV": 0.18}]}, "structure": {"cell": {"a": 5.424, "b": 5.443, "c": 8.218, "alpha": 70.68, "beta": 83.59, "gamma": 68.87}, "sites": [["Mg", "2i", 0.2267, 0.3235, 0.2957], ["Mg", "2i", 0.2366, 0.5549, 0.9259], ["Mg", "2i", 0.242, 0.9793, 0.0867], ["Mg", "2i", 0.2548, 0.7401, 0.5028], ["Ti", "2i", 0.2222, 0.1072, 0.7301], ["N", "2i", 0.0063, 0.9148, 0.696], ["N", "2i", 0.01, 0.309, 0.8792], ["N", "2i", 0.3404, 0.3196, 0.5267], ["N", "2i", 0.4929, 0.8088, 0.8915]], "relaxed_in": "r²SCAN", "starting_structure": "a calculated one from the Materials Project"}, "ground_state": {"method": "r²SCAN", "program": "our DFT code", "energy_above_hull_meV_per_atom": 34, "magnetic_order": "none"}, "notes_on_the_results": {"notes": ["Charges from +3 to −1 were calculated, in a supercell of 72 atoms whose images lie 10.2 Å apart. There, at one mean-value k-point, away from Γ, VASP relaxed 13 defect structures with PBEsol, and then, with r²SCAN, the best at each charge that the defect held. A relaxation stops, often at its first step in the second functional, once it is predicted to gain under 4 meV more in the first or 8 meV in the second, and that gain is counted. One that runs out of steps may have up to 50 meV left. The size correction (after Kumagai and Oba) uses a static permittivity of 11.7 to 13.0 by axis. Of three sites it is on the one that is lowest at a charge of +3, by 1.01 and 1.13 eV in PBEsol. Its other charges were started only there, and on another site its levels may differ. Of the four sites that N has, only three were calculated.", "VASP then ran HSE06 on five of the defect's structures and on the perfect cell, with the atoms held. Those are the states that were stable in r²SCAN or might become so, and the hybrid hasn't tested any other charge. The valence-band top is the perfect cell's highest level, moved by r²SCAN's step from its k-point to the true top, and the gap of 2.8 eV is HSE06's by our DFT code.", "As the Fermi level rises through the gap, the defect's charge goes from +3 to +2, then +1, then 0. (+3/+2) lies 0.38 eV above the valence-band top and 2.40 eV below the conduction-band bottom. (+2/+1) lies 1.17 eV above the valence-band top and 1.62 eV below the conduction-band bottom. (+1/0) lies 2.61 eV above the valence-band top and 0.18 eV below the conduction-band bottom. No negative state was found to be stable in the gap (though the crossing (0/−1) lies only 0.34 eV inside the conduction band).", "Counting from the valence-band top, the study from r²SCAN's energies, in the same gap, has (+3/+2) at 0.44 eV; (+2/+1) at 1.32 eV; (+1/0) at 2.59 eV.", "At a charge of +3, its nearest Ti (at first 1.89 Å away) moves about 0.1 Å outwards, and its 3 nearest Mg (at first 2.05 to 2.11 Å away) move by 0.2 to 0.4 Å outwards. At a charge of +2, with one unpaired electron and 44% of the atoms' spin on one Ti, its nearest Ti (at first 1.89 Å away) moves about 0.05 Å outwards, and its 3 nearest Mg (at first 2.05 to 2.11 Å away) move about 0.2 Å outwards. At a charge of +1, its nearest Ti (at first 1.89 Å away) moves about 0.05 Å outwards, and its 3 nearest Mg (at first 2.05 to 2.11 Å away) move about 0.05 Å outwards. At a charge of 0, with one unpaired electron and 42% of the atoms' spin on one Ti, its nearest Ti (at first 1.89 Å away) moves about 0.05 Å outwards, and its 3 nearest Mg (at first 2.05 to 2.11 Å away) move about 0.05 Å outwards.", "In the study in r²SCAN, the last hole at a charge of +3 is bound hardly more deeply, if at all, than one that traps itself in the perfect crystal, which gains 0.30 eV with its self-interaction avoided. So it may belong or pass to the host, and that charge may not be stable. HSE06 often makes so wide a gap too narrow, by a few tenths of an eV or, in the widest, by over 2 eV, so levels may lie further from one edge or both than is given, and one just inside the true gap may be missed."]}, "run_times": {"this_property": ["Our DFT code, r²SCAN single point (18 atoms, 60 k-points): 14 s on 4 vCPUs (Intel Xeon 6975P-C).", "Our DFT code, HSE06 single point with band energies (18 atoms, 60 k-points, bands at 1 k-point): 93 s on 16 vCPUs (Intel Xeon).", "Our DFT code, r²SCAN single point with band energies (18 atoms, 120 k-points, bands at 4 k-points): 26 s on 4 vCPUs (Intel Xeon Platinum 8488C).", "Our DFT code, r²SCAN DFPT Γ-point phonons, permittivity and Born charges with their ground state (18 atoms, 75 k-points, further k-points of its own for the field's response): 61 s on 16 vCPUs (AMD EPYC).", "pydefect, finite-size charge corrections, 20 runs: 2 to 4 s each on 4 vCPUs, summing to 48 s.", "Its runs, timed or not, include those on the perfect crystal, and the semilocal search for the defect's structures."]}}